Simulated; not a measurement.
{"property": "core-level binding energies and their shifts (XPS)", "surface": "bare NiSi(010), in the setting Pnma, whose b is the shortest axis", "species": "SiMeCl3 (trichloro(methyl)silane), after a reaction on the surface. It is split into CH3Cl2Si (bonded to the surface's Ni and Si) and Cl (bonded to the surface's Si). Within the adsorbate 1 Si–Cl bond opened.", "structure_from": "r²SCAN+rVV10 in our DFT code relaxed it, after a search with a learned potential. That search was for the whole adsorbate and met this product on the way, so other products may lie lower, and the barrier to it wasn't calculated. In that functional it lies at -2.09 eV from the clean slab and the free adsorbate.", "series": ["Core levels of the products of the adsorption of the methylchlorosilanes on bare NiSi(010), in the setting Pnma, whose b is the shortest axis, changing the number of Cl", "Core levels of the products of the adsorption of SiMeCl3 on bare silicides and aluminides, changing the compound"], "slab": "The slab was cut from the bulk crystal, with 5 atomic layers. The lowest 2 are held at the bulk's places. Here its cell has 40 Ni, 41 Si, C, 3 H and 3 Cl in all, on 1.13 nm², which makes 0.89 of the added species per nm². This five-layer slab takes a (1×2) distortion of up to 0.5 Å, which is calculated and not a measured one, and an adsorbate can change it. The clean face is metastable, as a rearranged form of a slab of 80 atoms lies about 0.1 eV lower in r²SCAN+rVV10.", "definition": "A binding energy is the energy that takes one electron out of that atom's core shell, with the other electrons relaxed and the nuclei held, as in the main line of an X-ray photoelectron spectrum (XPS). It counts from the Fermi level. For a shift from a gas, the clean face's work function is added. A shift is this line less the other, so that a positive one is a higher binding energy. Its initial-state part is the change in the depth of the shell's Kohn–Sham level without a hole, and its final-state part is the rest, which is negative where the hole is better screened. Satellites, multiplets and vibrations are left out.", "method": "Plane-wave PAW DFT in VASP 6.6.1, in r²SCAN, RPBE and PBEsol, all on that one structure, with a cutoff of 450 eV, real-space projectors, Gaussian smearing of 0.15 eV, a shifted 3×3 mesh, and the Coulomb kernel cut off across the vacuum. The PAW files are Ni, Si_GW, C, H and Cl_GW. Each energy is the difference of two self-consistent total energies, with and without the hole (ΔSCF). The hole is spherical and has no spin, and the rest of the core is frozen. The runs have no spin. The electron goes to the Fermi level. Our own classical correction, for a charge and its mirror image with the calculated dipole, takes out the repulsion of the hole's periodic images. Charges are Bader's, from critic2, and count the hole's own. They're only a rough guide to a shift, since a hole makes its atom's basin swell, and the border between two atoms of one element moves easily. So a species' gain of Bader electrons overstates what the hole draws from the slab, most of all where its atom is bonded to the surface. A bond here is a distance within about 0.4 Å of the sum of two covalent radii. For H that is 0.3 Å, so a line's fragment may be named without an H that bridges to the surface.", "scale": "The calculation gives only differences, so each functional is made to match one measured line of each element, which no shift depends on: Si 2p3/2 at 107.1 eV in SiH4 gas (our estimate from the 107.3 eV that Ozaki et al., 2016 give for Si 2p, which we take for the doublet's centre); Cl 2p3/2 at 207.39 eV in HCl gas (as given by Beach, 1985); C 1s at 290.84 eV in CH4 gas (as given by Wang and Chong, 2025); Ni 2p3/2 at 852.8 eV from the Fermi level in NiAl (as given by Hsu et al., 1988).", "known_errors": "Our lab check was on faces of metals, clean and with atoms or small molecules. r²SCAN missed 19 measured shifts of the substrate's own top atoms by 0.07 eV on average, or 20% of their mean size (RPBE by 0.06 eV and PBEsol by 0.06 eV), and by 0.1 at most, and had the right sign in 15 of the 15 of 0.2 eV or more. It missed 34 binding energies by 0.20 eV on average, or 0.05% (RPBE by 0.26 eV and PBEsol by 0.27 eV), and by 0.7 at most. In a change of those from one species or surface to another it missed by 0.29 eV, or 23% of the changes' mean size. That met our own marks. It had no case like this one, with such a species on this sort of substrate, so these values' errors may be larger. The scale of Ni is set in a metallic crystal, and carries over to other materials less well. On such scales r²SCAN's binding energies of gases were off from measurements by -0.1 to +0.1 eV for Sn, -1.2 to -0.3 eV for Ti, -1.1 to -0.3 eV for Cr, +0.3 to +0.4 eV for Fe and +0.2 to +0.9 eV for Co (at most 0.3%), and no other element was tested. A distance between such a line and another element's has that error too, and shifts between like compounds should be surer. On the molecules by which we chose the PAW files, r²SCAN's shifts differed on average from those of all-electron PySCF, whose whole core relaxes, by 0.18 eV for Si (7%; 6 molecules; 0.11 eV in the final-state part alone), 0.09 eV for Cl (3%; 7 molecules; 0.03 eV in the final-state part alone), 0.05 eV for C (1%; 10 molecules; 0.03 eV in the final-state part alone) and 0.08 eV for Ni (8%; 3 molecules; 0.23 eV in the final-state part alone). In tests on Al, Cu or Ru, a line moved by 0.02 eV on average and 0.07 at most with the holes twice as far apart, at the same coverage (6 holes, in PBEsol); by 0.01 eV on average and 0.02 at most with a finer k-mesh (6 holes, in PBEsol); by 0.04 eV on average and 0.14 at most with a cutoff of 600 eV and exact projectors (6 holes, in r²SCAN). At the top of a tall species the holes' distance moved one by 0.11 eV. No thicker slab of a metal was tested. No shift of a surface species from a free molecule was checked against measurements, and such a one also has the error of the face's vacuum level. The lines are for this coverage, and include the field of the species in the other cells. In three PBEsol tests outside metals, a quarter of the coverage moved a line by 0.14 to 0.37 eV, or 14 to 27% of the species' change to the vacuum level. A line also depends on its structure: bonds 0.02 Å shorter moved one molecule's Hf 4f by 0.22 eV.", "substrate": {"about": "Its own lines are of a hole in a supercell of 96 atoms of the bulk crystal, at the slab's calculated lattice. The scales' crystals have lattices of their own, so even a pure metal's line can differ a little from the one that sets its scale.", "binding_energy_eV": {"Ni 2p3/2": {"r²SCAN": 853.74, "RPBE": 853.68, "PBEsol": 853.66}, "Si 2p3/2": {"r²SCAN": 99.57, "RPBE": 99.68, "PBEsol": 99.77}}, "clean_face's_work_function_eV": {"r²SCAN": 4.72, "RPBE": 4.54, "PBEsol": 4.73}, "work_function_with_the_species_in_r²SCAN_eV": 4.61}, "lines": [{"line": "Si 2p3/2", "atom": "Si1", "which_is": "Si in CH3Cl2Si, bonded to C and 2 Cl, and to Si of the surface", "atoms_like_it_with_itself": 1, "bond_lengths_ang": {"C": [1.85], "Cl": [2.06, 2.15], "surface Si": [2.32]}, "height_over_the_clean_face's_outermost_heavy_atom_ang": 2.4, "binding_energy_eV": {"r²SCAN": 101.37, "RPBE": 101.3, "PBEsol": 101.32}, "shifts": [{"from": "the substrate's own line", "eV": {"r²SCAN": 1.8, "RPBE": 1.63, "PBEsol": 1.55}, "initial-state_part_in_r²SCAN_eV": 0.83, "final-state_part_in_r²SCAN_eV": 0.97}, {"from": "free SiMeCl3's Si bonded to C and 3 Cl", "eV": {"r²SCAN": -3.06, "RPBE": -3.09, "PBEsol": -2.96}, "initial-state_part_in_r²SCAN_eV": -0.58, "final-state_part_in_r²SCAN_eV": -2.48}], "in_r²SCAN": {"bader_charge_without_and_with_the_hole_e": [1.84, 1.08], "species'_gain_of_bader_electrons_with_the_hole": 0.86, "correction_for_the_hole's_images_already_included_eV": -0.04}}, {"line": "Cl 2p3/2", "atom": "Cl2", "which_is": "Cl, bonded to Si of the surface", "atoms_like_it_with_itself": 1, "bond_lengths_ang": {"surface Si": [2.11]}, "height_over_the_clean_face's_outermost_heavy_atom_ang": 2.0, "binding_energy_eV": {"r²SCAN": 198.74, "RPBE": 198.73, "PBEsol": 198.75}, "shifts": [{"from": "free SiMeCl3's Cl bonded to Si", "eV": {"r²SCAN": -2.82, "RPBE": -2.92, "PBEsol": -2.79}, "initial-state_part_in_r²SCAN_eV": -0.16, "final-state_part_in_r²SCAN_eV": -2.66}], "in_r²SCAN": {"bader_charge_without_and_with_the_hole_e": [-0.77, -0.09], "species'_gain_of_bader_electrons_with_the_hole": 0.44, "correction_for_the_hole's_images_already_included_eV": -0.02}}, {"line": "C 1s", "atom": "C3", "which_is": "C in CH3Cl2Si, bonded to 3 H and Si", "atoms_like_it_with_itself": 1, "bond_lengths_ang": {"H": [1.09, 1.09, 1.09], "Si": [1.85]}, "height_over_the_clean_face's_outermost_heavy_atom_ang": 3.6, "binding_energy_eV": {"r²SCAN": 284.3, "RPBE": 284.34, "PBEsol": 284.31}, "shifts": [{"from": "free SiMeCl3's C bonded to 3 H and Si", "eV": {"r²SCAN": -1.87, "RPBE": -1.95, "PBEsol": -1.89}, "initial-state_part_in_r²SCAN_eV": -0.03, "final-state_part_in_r²SCAN_eV": -1.84}], "in_r²SCAN": {"bader_charge_without_and_with_the_hole_e": [-0.85, -1.42], "species'_gain_of_bader_electrons_with_the_hole": 0.62, "correction_for_the_hole's_images_already_included_eV": -0.15}}, {"line": "Cl 2p3/2", "atom": "Cl4", "which_is": "Cl in CH3Cl2Si, bonded to Si, and to Ni of the surface", "atoms_like_it_with_itself": 1, "bond_lengths_ang": {"Si": [2.15], "surface Ni": [2.43]}, "height_over_the_clean_face's_outermost_heavy_atom_ang": 2.5, "binding_energy_eV": {"r²SCAN": 199.54, "RPBE": 199.53, "PBEsol": 199.52}, "shifts": [{"from": "free SiMeCl3's Cl bonded to Si", "eV": {"r²SCAN": -2.02, "RPBE": -2.11, "PBEsol": -2.01}, "initial-state_part_in_r²SCAN_eV": 0.47, "final-state_part_in_r²SCAN_eV": -2.49}], "in_r²SCAN": {"bader_charge_without_and_with_the_hole_e": [-0.72, -0.08], "species'_gain_of_bader_electrons_with_the_hole": 0.63, "correction_for_the_hole's_images_already_included_eV": -0.05}}, {"line": "Cl 2p3/2", "atom": "Cl5", "which_is": "Cl in CH3Cl2Si, bonded to Si", "atoms_like_it_with_itself": 1, "bond_lengths_ang": {"Si": [2.06]}, "height_over_the_clean_face's_outermost_heavy_atom_ang": 3.1, "binding_energy_eV": {"r²SCAN": 199.49, "RPBE": 199.48, "PBEsol": 199.45}, "shifts": [{"from": "free SiMeCl3's Cl bonded to Si", "eV": {"r²SCAN": -2.06, "RPBE": -2.17, "PBEsol": -2.08}, "initial-state_part_in_r²SCAN_eV": 0.08, "final-state_part_in_r²SCAN_eV": -2.14}], "in_r²SCAN": {"bader_charge_without_and_with_the_hole_e": [-0.76, -0.05], "species'_gain_of_bader_electrons_with_the_hole": 0.61, "correction_for_the_hole's_images_already_included_eV": -0.08}}, {"line": "Ni 2p3/2", "atom": "Ni6", "which_is": "surface Ni bonded to 4 Si, and to Cl of the species", "atoms_like_it_with_itself": 1, "bond_lengths_ang": {"Si": [2.22, 2.28, 2.33, 2.34], "species Cl": [2.43]}, "height_over_the_clean_face's_outermost_heavy_atom_ang": 0.2, "binding_energy_eV": {"r²SCAN": 852.85, "RPBE": 852.81, "PBEsol": 852.81}, "shifts": [{"from": "the substrate's own line", "eV": {"r²SCAN": -0.89, "RPBE": -0.87, "PBEsol": -0.86}, "initial-state_part_in_r²SCAN_eV": -0.91, "final-state_part_in_r²SCAN_eV": 0.02}], "in_r²SCAN": {"bader_charge_without_and_with_the_hole_e": [-0.38, 0.0], "correction_for_the_hole's_images_already_included_eV": 0.0}}, {"line": "Si 2p3/2", "atom": "Si7", "which_is": "surface Si bonded to 4 Ni and Si, and to Cl of the species", "atoms_like_it_with_itself": 1, "bond_lengths_ang": {"Ni": [2.26, 2.37, 2.41, 2.45], "Si": [2.47], "species Cl": [2.11]}, "height_over_the_clean_face's_outermost_heavy_atom_ang": 0.1, "binding_energy_eV": {"r²SCAN": 99.87, "RPBE": 99.92, "PBEsol": 100.03}, "shifts": [{"from": "the substrate's own line", "eV": {"r²SCAN": 0.3, "RPBE": 0.25, "PBEsol": 0.26}, "initial-state_part_in_r²SCAN_eV": 0.21, "final-state_part_in_r²SCAN_eV": 0.09}], "in_r²SCAN": {"bader_charge_without_and_with_the_hole_e": [0.85, 0.07], "correction_for_the_hole's_images_already_included_eV": 0.0}}, {"line": "Si 2p3/2", "atom": "Si8", "which_is": "surface Si bonded to 4 Ni and Si, and to Si of the species", "atoms_like_it_with_itself": 1, "bond_lengths_ang": {"Ni": [2.33, 2.37, 2.38, 2.43], "Si": [2.45], "species Si": [2.32]}, "height_over_the_clean_face's_outermost_heavy_atom_ang": 0.1, "binding_energy_eV": {"r²SCAN": 99.15, "RPBE": 99.27, "PBEsol": 99.39}, "shifts": [{"from": "the substrate's own line", "eV": {"r²SCAN": -0.41, "RPBE": -0.4, "PBEsol": -0.38}, "initial-state_part_in_r²SCAN_eV": -0.44, "final-state_part_in_r²SCAN_eV": 0.03}], "in_r²SCAN": {"bader_charge_without_and_with_the_hole_e": [0.4, -0.79], "correction_for_the_hole's_images_already_included_eV": 0.0}}], "agreement_of_the_functionals": {"shifts_whose_sign_they_agree_on": 9, "shifts_whose_sign_they_disagree_on": 0, "their_mean_span": "0.10 eV, or 6% of the shifts' mean size"}, "clean_face's_top_atoms'_binding_energies_in_r²SCAN_eV": ["Si bonded to 4 Ni and Si, 0.0 Å deep: 98.99", "Ni bonded to 4 Si, 0.0 Å deep: 852.90", "Si bonded to 5 Ni, 0.0 Å deep: 99.49", "Ni bonded to 5 Si, 0.1 Å deep: 852.82", "Ni bonded to 6 Si, 1.4 Å deep: 853.49", "Si bonded to 6 Ni and Si, 1.7 Å deep: 99.35", "Ni bonded to 6 Si, 2.0 Å deep: 853.55"], "structure": {"about": "In Å, with z along the outward normal. The atoms with lines are numbered, and the rest of the species and the slab's nearest atoms follow.", "cell_ang": [[10.179, 0.0, 0.0], [0.0, 11.095, 0.0], [0.0, 0.0, 22.0]], "atoms": ["Si1 0.00 0.00 0.00", "Cl2 3.16 1.73 -0.35", "C3 1.10 -0.88 1.19", "Cl4 -1.86 -1.07 0.08", "Cl5 -0.44 1.89 0.69", "Ni6 -1.53 -1.83 -2.21", "Si7 2.70 2.42 -2.28", "Si8 0.17 -0.24 -2.30", "H 0.66 -0.87 2.19", "H 2.08 -0.41 1.23", "H 1.22 -1.92 0.87", "Si -0.59 -2.67 -4.04", "Ni 1.01 3.91 -2.39", "Si -2.90 -0.90 -3.77", "Si -2.28 -4.03 -2.43", "Ni 1.14 1.38 -3.74", "Ni -1.40 0.81 -3.75", "Ni 3.57 4.65 -2.52", "Ni 1.04 -2.49 -2.51", "Ni 3.67 0.77 -3.81", "Si 2.02 -0.83 -3.80", "Si 4.58 2.98 -3.79", "Ni -4.05 -2.52 -2.52", "Si 1.98 4.87 -4.10", "Si 0.19 0.27 -5.57", "Si 2.73 1.89 -5.59", "Ni -1.49 -1.25 -5.64", "Si -0.46 3.02 -3.82"]}, "run_times": ["the ground state of a slab in VASP, in PBEsol and then RPBE and then r²SCAN (88 atoms): 1,576 s on 16 vCPUs (AMD EPYC).", "a core hole of a slab in VASP, in PBEsol and then RPBE and then r²SCAN, 8 runs (88 atoms): 1,299 to 3,339 s each on 16 vCPUs (AMD EPYC)."]}